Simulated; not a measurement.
{"property": "capture of carriers at a defect's level", "host": "wurtzite GaN", "formula": "GaN", "space_group": "P6_3mc", "defect": "B on a site of Ga next to Ca on a site of Ga", "symbol": "B_Ga–Ca_Ga", "level": "(0/-1)", "series": ["Capture at the levels of B_Ga–Ca_Ga in wurtzite GaN", "Capture at the (0/-1) level of B_Ga in wurtzite GaN, alone and with a neighbouring defect", "Capture at the (0/-1) level of Ca_Ga in wurtzite GaN, alone and with a neighbouring defect"], "method": "Every value is calculated by DFT, and not measured, in our plane-wave PAW DFT code. Each is under its method's name: the screened hybrid HSE06; DD-r²SCAN, which is r²SCAN with a share of 1/ε∞ = 0.184 of unscreened exact exchange; the middle-range hybrid HISS; or plain r²SCAN, whose gap is too narrow. The cell has 156 sites, on r²SCAN's lattice, with one mean-value k-point and smooth cutoffs centred on 480 eV (HSE06 and HISS) and 510 eV (DD-r²SCAN and r²SCAN). Each charge's start came from a search of many sites, shapes and spins in r²SCAN and HSE06, on an earlier build. HSE06 relaxed those starts. To find two states that a downhill path joins, one charge's structure is then given the other charge and relaxed. Each method relaxed both states at those spins, and followed each along the line through the minima, with closed shells kept unpolarised. Lower electronic states were searched for at both minima's structures, and not at the other points. The points take a looser SCF tolerance than the default, which moved a test's energy by under 0.2 meV. Where the carrier leaves its orbital on the defect, the difference of the two curves is extended as a straight line. Levels have Kumagai and Oba's correction (Phys. Rev. B 89, 195205), and count from that method's own band edges. The ions beyond the cell are added, as a second vibration that a point charge displaces, to the relaxation energies, Huang–Rhys factors, light, barriers and cross-sections. Cross-sections follow Alkauskas, Yan and Van de Walle (Phys. Rev. B 90, 075202), on each method's anharmonic curves. All take HSE06's electron–phonon coupling with the bands within 26 meV of the edge, uncorrected for the cell's charge, and a point charge's Sommerfeld factor at HSE06's harmonic mean mass. That analysis is by our own code. There is no spin–orbit coupling, dispersion term, vibrational entropy or narrowing of the gap by vibrations.", "lab_check": {"result": "This kind missed most of the marks that were set before it was compared with measurements. Only its levels passed. The figures are HSE06's, mostly for Si, Ge and GaN, and no gate oxide or silicon nitride was checked.", "levels": "Passed in HSE06 and DD-r²SCAN, and missed in the other two. 55 of 57 were found, and missed by 0.13 eV on average (10% of the gap), and by up to 0.67. DD-r²SCAN's missed by 0.13, HISS's by 0.18 and r²SCAN's by 0.28. Differences within a host missed by 0.14 eV, which is 90% of their mean size, though those over 0.2 eV had the right sign in 93% of pairs. The only three in oxides (Ga₂O₃ and ZnO) were all about 0.4 eV too shallow (34 to 71% of their depth). HSE06's gaps of GaN and AlN are 8% too narrow, and the other hybrids' 5 to 16% too wide. Oxides' gaps may be further off.", "relaxation_energies": "Missed. 20 were too large by 0.17 eV on average (53% of the measured mean), as an offset and not a factor, and the other hybrids' were larger still. In GaN about 0.07 eV of that comes from how the measured ones are defined. Changes within a host were good to 28%, and those over 0.1 eV had the right sign in 96% of pairs. Ten phonon energies were 37% too low, largely as they leave out the ions beyond the cell.", "light": "Missed. All 16 energies were too low, by 0.45 eV on average (17%; DD-r²SCAN's missed by 12% and HISS's by 11%) and by up to 1.3 in ZnO, though changes over 0.2 eV within a host all had the right sign. Ten widths in GaN were within 11% on average, but their order was unreliable.", "cross_sections": "Missed badly. 30 of 44 got a value. The 16 that release under three times their relaxation energy were off by a median factor of 10, and by up to 10⁵. The other 14 were off by a median factor of about 6,000, and by up to 10¹⁰ or more, nearly all too low, as were all 7 at attractive centres.", "barriers": "Missed. The cross-sections' own had a value for only 11, which missed by 0.02 eV on average, or as much as their size. Of the 16 classical barriers on the curves, 8 were under 0.1 eV, and the rest were 0.12 to 2.3 eV. So a high barrier or a small cross-section here doesn't show that the real capture is slow."}, "known_error": "A random sample, of 69 levels of 25 defects, was repeated in HSE06 in a cell about twice as large, at one k-point. In gaps over 2 eV the levels moved by 0.3% of the gap on average, the relaxation energies by 1.5% of their mean and the barriers by 5% of theirs. In narrower gaps those were 1.3%, 7% and 27%, the last mostly in a few cases. Cross-sections typically moved under twofold, but at worst by over 10⁵ (in Ge). By the later, fuller set of those repeats, about one in nine distances between the minima, and one in seven Huang–Rhys factors, moved by 10% or more. Searching 26 crossings in all coordinates changed their barriers by about 20% of their mean, and lowered 5 by over 0.1 eV. In a small cell, VASP's HSE06 repeated 172 sums of the two relaxation energies to 0.3% of their mean in the wider gaps, and to 0.5% in the narrower. In one more it ended in another electronic state, and was 55% higher. A barrier that rests on an extended curve is rough. Searching 61 defects again, with three times the random moves, found a lower state at 7 of their 183 stable charges (4%).", "definitions": "Q is the mass-weighted distance along the straight line from the higher charge's minimum (x = 0) to the lower's (x = 1). A charge's relaxation energy is its energy at the other's structure above its own minimum. Its phonon energy is from the cell's curvature along Q about that minimum, and its Huang–Rhys factor counts the phonons in its relaxation. A barrier on the curves is the least classical energy at which the two states meet, with the carrier at its band's edge. Tunnelling or a crossing off the line can make a real activation energy far lower, and a repulsive centre's field adds to it. Marcus's is (released − λ)²/4λ, for the mean relaxation energy λ, where the two are within twofold. A capture is inverted if it releases more than the final charge's relaxation energy. Light's energies are vertical ones, between the level and that band's edge. They're given where they lie in the gap and both charges keep the carrier on the defect, and don't show that it glows. A width is at half height, for a Gaussian. It takes one vibration along the line for all those in the cell, and so is narrower than they would give wherever soft and stiff ones both take part. A cross-section is for direct capture by many phonons alone, into one final structure, and is the coefficient over √(3kT/m), with the density-of-states mass. It leaves out capture through excited or hydrogen-like states, other vibrations, Auger capture and light, so a real one can be far larger. The carrier is taken to be in its band, though many oxides trap holes by themselves. A host's atom between the sites, with an empty site beside it, has sometimes just swung aside by about 1 Å, with its bonds whole. A small v is a vacancy.", "band_gap_eV": {"HSE06": 3.21, "DD-r²SCAN": 3.69, "HISS": 4.06, "r²SCAN": 2.36}, "level_above_valence_band_eV": {"HSE06": 1.05, "DD-r²SCAN": 1.37, "HISS": 1.53, "r²SCAN": 0.54}, "distance_between_the_minima_u½Å": {"HSE06": 2.23, "DD-r²SCAN": 2.2, "HISS": 2.21, "r²SCAN": 2.05}, "longest_move_of_an_atom_Å": {"HSE06": 0.24, "DD-r²SCAN": 0.22, "HISS": 0.21, "r²SCAN": 0.23}, "part_of_each_relaxation_energy_from_ions_beyond_the_cell_eV": 0.14, "states": [{"charge": 0, "net_spin_μB": 1, "structure_in_HSE06": "One B lies 0.66 Å from a 4-fold site of Ga, with 3 N at 1.44 to 1.54 Å. One Ca lies on a 4-fold site of Ga, with 4 N at 2.22 to 2.29 Å. Those two atoms are 3.27 Å apart.", "relaxation_is_a_rough_one_from_an_extended_curve_in": "r²SCAN", "relaxation_energy_eV": {"HSE06": 0.7, "DD-r²SCAN": 0.73, "HISS": 0.82, "r²SCAN": 0.48}, "phonon_energy_meV": {"HSE06": 32, "DD-r²SCAN": 33, "HISS": 34, "r²SCAN": 31}, "Huang_Rhys_factor": {"HSE06": 19.0, "DD-r²SCAN": 19.0, "HISS": 21.0, "r²SCAN": 13.0}}, {"charge": -1, "net_spin_μB": 0, "structure_in_HSE06": "One B lies 0.57 Å from a 4-fold site of Ga, with 3 N at 1.46 to 1.55 Å. One Ca lies 0.31 Å from a 4-fold site of Ga, with 5 N at 2.22 to 2.90 Å. Those two atoms are 3.15 Å apart.", "relaxation_energy_eV": {"HSE06": 0.76, "DD-r²SCAN": 0.77, "HISS": 0.83, "r²SCAN": 0.66}, "phonon_energy_meV": {"HSE06": 33, "DD-r²SCAN": 33, "HISS": 35, "r²SCAN": 32}, "Huang_Rhys_factor": {"HSE06": 21.0, "DD-r²SCAN": 20.0, "HISS": 21.0, "r²SCAN": 18.0}}], "electron_capture": {"reaction": "B_Ga–Ca_Ga(0) + e⁻ → B_Ga–Ca_Ga(-1)", "centre": "neutral", "energy_released_eV": {"HSE06": 2.16, "DD-r²SCAN": 2.33, "HISS": 2.52, "r²SCAN": 1.82}, "Marcus's_barrier_eV": {"HSE06": 0.7, "DD-r²SCAN": 0.82, "HISS": 0.88, "r²SCAN": 0.68}, "emitted_light_eV": {"HSE06": 1.4, "DD-r²SCAN": 1.55, "HISS": 1.7, "r²SCAN": 1.16}, "its_width_at_0_K_eV": {"HSE06": 0.43, "DD-r²SCAN": 0.43, "HISS": 0.44, "r²SCAN": 0.41}, "absorbed_light_that_frees_the_carrier_eV": {"HSE06": 2.86, "DD-r²SCAN": 3.06, "HISS": 3.34}, "direct_multiphonon_cross_section_at_300_K_cm²": {"HSE06": 3.1e-22, "DD-r²SCAN": 2.1e-23, "HISS": 2.7e-24, "r²SCAN": 1.1e-20}, "its_range_among_the_hybrids_in_decades": 2.1, "in_HSE06": {"coupling_eV_per_u½Å": 0.011, "coupling_taken_at": "B_Ga–Ca_Ga(-1)", "Sommerfeld_factor_at_300_K": 1.0, "coefficient_at_300_K_cm³_per_s": 8.1e-15, "cross_section_cm²": {"150 K": 4e-23, "450 K": 2.7e-21}, "its_activation_energy_near_300_K_eV": 0.12}}, "hole_capture": {"reaction": "B_Ga–Ca_Ga(-1) + h⁺ → B_Ga–Ca_Ga(0)", "centre": "attractive", "energy_released_eV": {"HSE06": 1.05, "DD-r²SCAN": 1.37, "HISS": 1.53, "r²SCAN": 0.54}, "barrier_rests_on_an_extended_curve_in": "HSE06, DD-r²SCAN and r²SCAN", "barrier_on_the_curves_eV": {"HSE06": 0.06, "r²SCAN": 0.0}, "Marcus's_barrier_eV": {"HSE06": 0.03, "DD-r²SCAN": 0.12, "HISS": 0.15, "r²SCAN": 0.0}, "emitted_light_eV": {"HSE06": 0.35, "DD-r²SCAN": 0.63, "HISS": 0.72}, "its_width_at_0_K_eV": {"DD-r²SCAN": 0.4, "HISS": 0.44}, "absorbed_light_that_frees_the_carrier_eV": {"HSE06": 1.82, "DD-r²SCAN": 2.14, "HISS": 2.36, "r²SCAN": 1.2}, "doubts_on_the_cross_section": "A value over 3.2e-14 cm² passes what s-wave scattering allows at 300 K, so it only shows that the capture is very fast.", "direct_multiphonon_cross_section_at_300_K_cm²": {"HSE06": 1.3e-13, "DD-r²SCAN": 1.2e-14, "HISS": 6.5e-15, "r²SCAN": 5e-13}, "its_range_among_the_hybrids_in_decades": 1.3, "in_HSE06": {"coupling_eV_per_u½Å": 0.05, "coupling_taken_at": "B_Ga–Ca_Ga(0)", "Sommerfeld_factor_at_300_K": 12.0, "coefficient_at_300_K_cm³_per_s": 1.4e-06, "cross_section_cm²": {"150 K": 1.9e-13, "450 K": 1.2e-13}, "its_activation_energy_near_300_K_eV": -0.01}}, "agreement_between_methods": {"the_level_lies": {"in the gap's lower half": "HSE06, DD-r²SCAN, HISS and r²SCAN"}, "the_lower_barrier_on_the_curves_is": {"the hole's": "HSE06, DD-r²SCAN, HISS and r²SCAN"}, "the_electron's_capture_is": {"inverted": "HSE06, DD-r²SCAN, HISS and r²SCAN"}, "the_hole's_capture_is": {"inverted": "HSE06, DD-r²SCAN, HISS and r²SCAN"}, "range_of_λ_among_the_hybrids_as_percent_of_its_mean": 12}, "atoms_in_HSE06": {"orbital_that_takes_the_carrier": "By Löwdin's projections at x = 0.5 and one k-point, which can make like atoms differ, it has 68% on N7 (mostly p), and 4% on the half of the atoms that is furthest from the defect.", "bonds_and_near_distances_that_change_most_Å_from_0_to_-1": ["N7–Ca1 3.142 → 2.903", "N6–Ca1 2.270 → 2.325", "N7–Ga2 1.960 → 1.909", "N7–Ga1 1.960 → 1.909", "Ga3–N7 1.959 → 1.911", "Ga3–N10 1.937 → 1.973"], "columns": "atom | place at x = 0, in Å from the defect's middle | move to x = 1, in Å | moments at x = 0 and 1, in μB | Bader charges likewise", "nearest_atoms": ["B1 | 0.00 -1.17 -1.15 | 0.00 0.09 -0.01 | 0.01 0.00 | 2.22 2.22", "Ca1 | 0.00 1.17 1.15 | 0.00 0.00 -0.10 | 0.01 0.00 | 1.48 1.48", "N1 | 0.00 -0.96 0.28 | 0.00 -0.03 0.01 | 0.02 0.00 | -1.95 -1.96", "N2 | 1.34 -1.43 -1.84 | 0.01 0.00 0.00 | 0.01 0.00 | -1.87 -1.85", "N3 | -1.35 -1.42 -1.84 | -0.01 0.00 0.00 | 0.01 0.00 | -1.87 -1.86", "N4 | -1.80 2.35 0.61 | -0.01 0.01 -0.01 | 0.00 0.00 | -1.74 -1.74", "N5 | 1.80 2.35 0.60 | 0.01 0.01 -0.01 | 0.00 0.00 | -1.74 -1.74", "N6 | -0.01 1.31 3.41 | 0.00 0.00 -0.05 | 0.00 0.00 | -1.74 -1.73", "N7 | 0.00 1.61 -1.97 | 0.00 -0.22 0.11 | 0.74 0.00 | -1.24 -1.67", "Ga1 | -1.70 2.32 -1.27 | 0.09 -0.04 -0.03 | 0.02 0.00 | 1.68 1.67", "Ga2 | 1.69 2.32 -1.28 | -0.09 -0.04 -0.03 | 0.02 0.00 | 1.68 1.67", "Ga3 | 0.00 1.35 -3.91 | 0.00 -0.01 0.14 | 0.03 0.00 | 1.69 1.68", "N8 | -1.60 4.13 -1.95 | -0.01 0.01 0.01 | 0.04 0.00 | -1.68 -1.69", "N9 | 1.61 4.13 -1.95 | 0.00 0.00 0.01 | 0.04 0.00 | -1.68 -1.69", "N10 | -1.60 2.25 -4.52 | 0.01 -0.01 0.02 | 0.01 0.00 | -1.69 -1.69"]}, "curves_in_HSE06": {"columns": "x | Q in u½Å | the cell's energy in eV above its own minimum, of B_Ga–Ca_Ga(0) | of B_Ga–Ca_Ga(-1). Brackets mark a point that the curve leaves out, as one charge's electrons are changing their state there or before it, and a dash one that wasn't obtained.", "points": ["-2.00 | -4.46 | 2.593 | 5.213", "-1.47 | -3.27 | 1.398 | 3.605", "-0.97 | -2.15 | 0.603 | 2.331", "-0.48 | -1.07 | 0.147 | 1.340", "0.00 | 0.00 | 0.000 | 0.621", "0.25 | 0.56 | 0.039 | 0.351", "0.50 | 1.12 | 0.151 | 0.157", "0.75 | 1.67 | 0.329 | 0.039", "1.00 | 2.23 | 0.556 | 0.000", "1.47 | 3.29 | (0.942) | 0.141", "1.97 | 4.40 | – | 0.601", "2.48 | 5.54 | – | 1.402", "3.02 | 6.73 | – | 2.605"]}, "host_crystal": {"primitive_cell_Å": ["3.1839 0.0000 0.0000", "-1.5920 2.7574 0.0000", "0.0000 0.0000 5.1846"], "supercell_matrix": [[3, -1, 1], [-2, -3, 2], [1, -2, -2]], "nearest_image_Å": 12.6, "means_over_directions_in_r²SCAN": {"optical_permittivity": 5.43, "static_permittivity": 9.95, "mean_longitudinal_optical_phonon_meV": 91}, "masses_of_one_band_and_valley_in_HSE06": {"electron": {"density_of_states": 0.2, "harmonic_mean": 0.2}, "hole": {"density_of_states": 1.4, "harmonic_mean": 0.51}}}, "run_times": ["HSE06 relaxation and search for lower electronic states in our DFT code, 3 runs (156 atoms): 20 to 28 s each on one H100.", "HSE06 in our DFT code: both charges' relaxations, the points of both curves, and the searches for lower electronic states (156 atoms): 206 s on one H100.", "HSE06 relaxation of the perfect supercell, and band edges in the primitive cell, in our DFT code (156 atoms): 19 s on one H200.", "HSE06 electron–phonon couplings with the band edges in our DFT code (156 atoms): 130 s on one H100.", "DD-r²SCAN in our DFT code: both charges' relaxations, the points of both curves, and the searches for lower electronic states (156 atoms): 191 s on one H100.", "DD-r²SCAN relaxation of the perfect supercell, and band edges in the primitive cell, in our DFT code (156 atoms): 17 s on one H200.", "HISS in our DFT code: both charges' relaxations, the points of both curves, and the searches for lower electronic states (156 atoms): 228 s on one H100.", "HISS relaxation of the perfect supercell, and band edges in the primitive cell, in our DFT code (156 atoms): 28 s on one H200.", "r²SCAN in our DFT code: both charges' relaxations, the points of both curves, and the searches for lower electronic states (156 atoms): 819 s on 32 vCPUs (AMD EPYC 9755).", "r²SCAN relaxation of the perfect supercell, and band edges in the primitive cell, in our DFT code (156 atoms): 12 s on one H200."]}